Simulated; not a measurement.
{"material": "amorphous Lu₀.₆B₀.₄O₁.₅ on GaN", "family": "amorphous insulators on GaN and silicon carbide", "design": {"channel": "GaN", "host": "Lu", "guest": "B", "share": 0.4, "nitrogen": 0}, "what": "one periodic stack of amorphous Lu₀.₆B₀.₄O₁.₅ and GaN(0001), with two interfaces", "formula": "Ga120Lu28B18H18N120O78", "method": "Quenched from the melt with the learned potential PET-MAD, and partly relaxed in r²SCAN with the channel's inner planes held. The barriers use this stack's line-up, HSE06 edges for the channel, and dielectric-dependent PBE0 edges for the vibrating glass. The channel is two mirrored halves, whose backs are capped with hydrogen and face each other across a gap.", "check_against_measurements": {"summary": "Barriers for holes were compared with 18 photoemission values from three groups, mostly of simple oxides on GaN. A change of insulator within one group's values was 0.63 eV off, against 1.03 eV for predicting no change, but among the metal oxides alone it was hardly better than predicting no change. Barriers for electrons failed the same check (1.6 eV off, no better than no change), and oxynitrides, the interface's own dipole and the other properties are unchecked.", "properties": {"barrier for holes": {"bar": "missed, with an error in a change of 0.63 eV, where 0.5 was allowed and predicting no change gives 1.03", "least_change_taken_as_resolved": "0.65 eV"}}, "failed": {"barrier for electrons": "an error in a change of 1.63 eV, against a bar of 0.50 and 1.60 for predicting no change"}}, "known_limit": "Against 12 measured cases on GaN and SiC, ten of this method's conduction edges were within about 0.8 eV, as often high as low. MgO's was about 3 eV too low, and that of an oxide of Al and Ti 1.5 eV too high. So a change in the barrier for electrons between insulators was no better than predicting none.", "caveats": ["By our own rule, a cell is partly crystallised if its cations' strongest Bragg peak is over half a perfect crystal's. Glassy ones have 0.15 to 0.4 of it, and some lie between.", "The hybrid's gaps of these glasses can miss those of real films by about 2 eV either way. Silica's is 9.9 eV against a measured 8.9 (Afanas'ev and Stesmans, 2000), and MgO's barriers on GaN are 2.3 eV for holes and 0.1 for electrons, against a measured 1.2 and 2.8 (Supardan and colleagues, 2019)."], "quench_ps": 13.8, "partly_crystallised": false, "strongest_bragg_peak_of_the_cations": 0.255, "barriers_ev": {"electrons": 2.743, "holes": 0.888}, "r2scan_gap_at_one_k_point_ev": 2.286, "largest_force_left_ev_angstrom": 0.151, "structure_from_learned_potential": {"lattice_angstrom": [[9.567, 5.524, 0.0], [-9.567, 5.524, 0.0], [0.0, 0.0, 45.441]], "sites_fractional": [["Ga", 0.0031, 0.5042, 0.618], ["Ga", 0.1617, 0.8334, 0.6166], ["Ga", 0.0017, 0.0058, 0.619], ["Ga", 0.1699, 0.3387, 0.6172], ["Ga", 0.336, 0.6735, 0.6189], ["Ga", 0.3318, 0.1701, 0.6152], ["Ga", 0.5009, 0.5082, 0.6173], ["Ga", 0.6697, 0.8457, 0.6175], ["Ga", 0.4943, 0.0089, 0.6153], ["Ga", 0.6725, 0.346, 0.6198], ["Ga", 0.8274, 0.6767, 0.6129], ["Ga", 0.8309, 0.1711, 0.6171], ["N", 0.1684, 0.6699, 0.6034], ["N", 0.3253, 0.0004, 0.6018], ["N", 0.1659, 0.1707, 0.6031], ["N", 0.3348, 0.5071, 0.6034], ["N", 0.5011, 0.8426, 0.6044], ["N", 0.5024, 0.3394, 0.6044], ["N", 0.6608, 0.6769, 0.6015], ["N", 0.8369, 0.0074, 0.6034], ["N", 0.665, 0.1756, 0.6036], ["N", 0.8375, 0.5101, 0.6036], ["N", 0.9992, 0.8404, 0.6027], ["N", 0.9993, 0.336, 0.604], ["Ga", 0.1671, 0.6668, 0.5605], ["Ga", 0.3319, 0.9996, 0.5594], ["Ga", 0.1659, 0.1668, 0.5602], ["Ga", 0.3337, 0.5011, 0.5605], ["Ga", 0.5, 0.8338, 0.5607], ["Ga", 0.5013, 0.3346, 0.5607], ["Ga", 0.6649, 0.6679, 0.5593], ["Ga", 0.8341, 0.0007, 0.5604], ["Ga", 0.6668, 0.1684, 0.5604], ["Ga", 0.834, 0.5004, 0.5604], ["Ga", 0.0008, 0.8352, 0.5599], ["Ga", 0.0, 0.3336, 0.5605], ["N", 0.0, 0.5, 0.5462], ["N", 0.1667, 0.8333, 0.5462], ["N", 0.0, 0.0, 0.5462], ["N", 0.1667, 0.3333, 0.5462], ["N", 0.3333, 0.6667, 0.5462], ["N", 0.3333, 0.1667, 0.5462], ["N", 0.5, 0.5, 0.5462], ["N", 0.6667, 0.8333, 0.5462], ["N", 0.5, 0.0, 0.5462], ["N", 0.6667, 0.3333, 0.5462], ["N", 0.8333, 0.6667, 0.5462], ["N", 0.8333, 0.1667, 0.5462], ["Ga", 0.0, 0.5, 0.5031], ["Ga", 0.1667, 0.8333, 0.5031], ["Ga", 0.0, 0.0, 0.5031], ["Ga", 0.1667, 0.3333, 0.5031], ["Ga", 0.3333, 0.6667, 0.5031], ["Ga", 0.3333, 0.1667, 0.5031], ["Ga", 0.5, 0.5, 0.5031], ["Ga", 0.6667, 0.8333, 0.5031], ["Ga", 0.5, 0.0, 0.5031], ["Ga", 0.6667, 0.3333, 0.5031], ["Ga", 0.8333, 0.6667, 0.5031], ["Ga", 0.8333, 0.1667, 0.5031], ["N", 0.1667, 0.6667, 0.4891], ["N", 0.3333, 1.0, 0.4891], ["N", 0.1667, 0.1667, 0.4891], ["N", 0.3333, 0.5, 0.4891], ["N", 0.5, 0.8333, 0.4891], ["N", 0.5, 0.3333, 0.4891], ["N", 0.6667, 0.6667, 0.4891], ["N", 0.8333, 1.0, 0.4891], ["N", 0.6667, 0.1667, 0.4891], ["N", 0.8333, 0.5, 0.4891], ["N", 0.0, 0.8333, 0.4891], ["N", 1.0, 0.3333, 0.4891], ["Ga", 0.1667, 0.6667, 0.446], ["Ga", 0.3333, 1.0, 0.446], ["Ga", 0.1667, 0.1667, 0.446], ["Ga", 0.3333, 0.5, 0.446], ["Ga", 0.5, 0.8333, 0.446], ["Ga", 0.5, 0.3333, 0.446], ["Ga", 0.6667, 0.6667, 0.446], ["Ga", 0.8333, 1.0, 0.446], ["Ga", 0.6667, 0.1667, 0.446], ["Ga", 0.8333, 0.5, 0.446], ["Ga", 0.0, 0.8333, 0.446], ["Ga", 1.0, 0.3333, 0.446], ["N", 0.0, 0.5, 0.4319], ["N", 0.1667, 0.8333, 0.4319], ["N", 0.0, 0.0, 0.4319], ["N", 0.1667, 0.3333, 0.4319], ["N", 0.3333, 0.6667, 0.4319], ["N", 0.3333, 0.1667, 0.4319], ["N", 0.5, 0.5, 0.4319], ["N", 0.6667, 0.8333, 0.4319], ["N", 0.5, 0.0, 0.4319], ["N", 0.6667, 0.3333, 0.4319], ["N", 0.8333, 0.6667, 0.4319], ["N", 0.8333, 0.1667, 0.4319], ["Ga", 0.0, 0.5, 0.3888], ["Ga", 0.1667, 0.8333, 0.3888], ["Ga", 0.0, 0.0, 0.3888], ["Ga", 0.1667, 0.3333, 0.3888], ["Ga", 0.3333, 0.6667, 0.3888], ["Ga", 0.3333, 0.1667, 0.3888], ["Ga", 0.5, 0.5, 0.3888], ["Ga", 0.6667, 0.8333, 0.3888], ["Ga", 0.5, 0.0, 0.3888], ["Ga", 0.6667, 0.3333, 0.3888], ["Ga", 0.8333, 0.6667, 0.3888], ["Ga", 0.8333, 0.1667, 0.3888], ["N", 0.1667, 0.6667, 0.3747], ["N", 0.3333, 1.0, 0.3747], ["N", 0.1667, 0.1667, 0.3747], ["N", 0.3333, 0.5, 0.3747], ["N", 0.5, 0.8333, 0.3747], ["N", 0.5, 0.3333, 0.3747], ["N", 0.6667, 0.6667, 0.3747], ["N", 0.8333, 1.0, 0.3747], ["N", 0.6667, 0.1667, 0.3747], ["N", 0.8333, 0.5, 0.3747], ["N", 0.0, 0.8333, 0.3747], ["N", 1.0, 0.3333, 0.3747], ["H", 0.3333, 1.0, 0.3523], ["H", 0.1667, 0.1667, 0.3523], ["H", 0.3333, 0.5, 0.3523], ["H", 0.5, 0.8333, 0.3523], ["H", 0.6667, 0.6667, 0.3523], ["H", 0.6667, 0.1667, 0.3523], ["H", 0.8333, 0.5, 0.3523], ["H", 0.0, 0.8333, 0.3523], ["H", 1.0, 0.3333, 0.3523], ["Ga", 0.9959, 0.4945, 0.0002], ["Ga", 0.1618, 0.8424, 0.9981], ["Ga", 0.9943, 0.9931, 0.0042], ["Ga", 0.1642, 0.3314, 0.999], ["Ga", 0.3362, 0.6729, 0.997], ["Ga", 0.3358, 0.1778, 0.998], ["Ga", 0.5041, 0.5034, 0.0039], ["Ga", 0.6665, 0.832, 0.0003], ["Ga", 0.4995, 0.0023, 0.0002], ["Ga", 0.6649, 0.3294, 0.0027], ["Ga", 0.8333, 0.6592, 0.9977], ["Ga", 0.8326, 0.1628, 0.0025], ["N", 0.165, 0.6704, 0.0103], ["N", 0.333, 0.0067, 0.0123], ["N", 0.1653, 0.166, 0.0132], ["N", 0.3303, 0.5013, 0.0125], ["N", 0.4998, 0.8359, 0.0138], ["N", 0.5003, 0.3336, 0.0153], ["N", 0.6722, 0.6688, 0.0145], ["N", 0.8299, 0.9973, 0.0156], ["N", 0.6667, 0.163, 0.015], ["N", 0.832, 0.4941, 0.0151], ["N", 0.9952, 0.826, 0.0153], ["N", 0.0012, 0.3314, 0.0154], ["Ga", 0.1667, 0.6676, 0.0557], ["Ga", 0.3331, 0.0011, 0.0563], ["Ga", 0.1675, 0.1675, 0.057], ["Ga", 0.3319, 0.5005, 0.0566], ["Ga", 0.5, 0.8336, 0.0568], ["Ga", 0.4997, 0.3325, 0.058], ["Ga", 0.6691, 0.6679, 0.0573], ["Ga", 0.8323, 0.9993, 0.0581], ["Ga", 0.6666, 0.1658, 0.0578], ["Ga", 0.8336, 0.4999, 0.0575], ["Ga", 0.9993, 0.8308, 0.0576], ["Ga", 0.0006, 0.3334, 0.0577], ["N", 0.0, 0.5, 0.0712], ["N", 0.1667, 0.8333, 0.0712], ["N", 0.0, 0.0, 0.0712], ["N", 0.1667, 0.3333, 0.0712], ["N", 0.3333, 0.6667, 0.0712], ["N", 0.3333, 0.1667, 0.0712], ["N", 0.5, 0.5, 0.0712], ["N", 0.6667, 0.8333, 0.0712], ["N", 0.5, 0.0, 0.0712], ["N", 0.6667, 0.3333, 0.0712], ["N", 0.8333, 0.6667, 0.0712], ["N", 0.8333, 0.1667, 0.0712], ["Ga", 0.0, 0.5, 0.1143], ["Ga", 0.1667, 0.8333, 0.1143], ["Ga", 0.0, 0.0, 0.1143], ["Ga", 0.1667, 0.3333, 0.1143], ["Ga", 0.3333, 0.6667, 0.1143], ["Ga", 0.3333, 0.1667, 0.1143], ["Ga", 0.5, 0.5, 0.1143], ["Ga", 0.6667, 0.8333, 0.1143], ["Ga", 0.5, 0.0, 0.1143], ["Ga", 0.6667, 0.3333, 0.1143], ["Ga", 0.8333, 0.6667, 0.1143], ["Ga", 0.8333, 0.1667, 0.1143], ["N", 0.1667, 0.6667, 0.1284], ["N", 0.3333, 1.0, 0.1284], ["N", 0.1667, 0.1667, 0.1284], ["N", 0.3333, 0.5, 0.1284], ["N", 0.5, 0.8333, 0.1284], ["N", 0.5, 0.3333, 0.1284], ["N", 0.6667, 0.6667, 0.1284], ["N", 0.8333, 1.0, 0.1284], ["N", 0.6667, 0.1667, 0.1284], ["N", 0.8333, 0.5, 0.1284], ["N", 0.0, 0.8333, 0.1284], ["N", 1.0, 0.3333, 0.1284], ["Ga", 0.1667, 0.6667, 0.1715], ["Ga", 0.3333, 1.0, 0.1715], ["Ga", 0.1667, 0.1667, 0.1715], ["Ga", 0.3333, 0.5, 0.1715], ["Ga", 0.5, 0.8333, 0.1715], ["Ga", 0.5, 0.3333, 0.1715], ["Ga", 0.6667, 0.6667, 0.1715], ["Ga", 0.8333, 1.0, 0.1715], ["Ga", 0.6667, 0.1667, 0.1715], ["Ga", 0.8333, 0.5, 0.1715], ["Ga", 0.0, 0.8333, 0.1715], ["Ga", 1.0, 0.3333, 0.1715], ["N", 0.0, 0.5, 0.1856], ["N", 0.1667, 0.8333, 0.1856], ["N", 0.0, 0.0, 0.1856], ["N", 0.1667, 0.3333, 0.1856], ["N", 0.3333, 0.6667, 0.1856], ["N", 0.3333, 0.1667, 0.1856], ["N", 0.5, 0.5, 0.1856], ["N", 0.6667, 0.8333, 0.1856], ["N", 0.5, 0.0, 0.1856], ["N", 0.6667, 0.3333, 0.1856], ["N", 0.8333, 0.6667, 0.1856], ["N", 0.8333, 0.1667, 0.1856], ["Ga", 0.0, 0.5, 0.2286], ["Ga", 0.1667, 0.8333, 0.2286], ["Ga", 0.0, 0.0, 0.2286], ["Ga", 0.1667, 0.3333, 0.2286], ["Ga", 0.3333, 0.6667, 0.2286], ["Ga", 0.3333, 0.1667, 0.2286], ["Ga", 0.5, 0.5, 0.2286], ["Ga", 0.6667, 0.8333, 0.2286], ["Ga", 0.5, 0.0, 0.2286], ["Ga", 0.6667, 0.3333, 0.2286], ["Ga", 0.8333, 0.6667, 0.2286], ["Ga", 0.8333, 0.1667, 0.2286], ["N", 0.1667, 0.6667, 0.2427], ["N", 0.3333, 1.0, 0.2427], ["N", 0.1667, 0.1667, 0.2427], ["N", 0.3333, 0.5, 0.2427], ["N", 0.5, 0.8333, 0.2427], ["N", 0.5, 0.3333, 0.2427], ["N", 0.6667, 0.6667, 0.2427], ["N", 0.8333, 1.0, 0.2427], ["N", 0.6667, 0.1667, 0.2427], ["N", 0.8333, 0.5, 0.2427], ["N", 0.0, 0.8333, 0.2427], ["N", 1.0, 0.3333, 0.2427], ["H", 0.3333, 1.0, 0.2652], ["H", 0.1667, 0.1667, 0.2652], ["H", 0.3333, 0.5, 0.2652], ["H", 0.5, 0.8333, 0.2652], ["H", 0.6667, 0.6667, 0.2652], ["H", 0.6667, 0.1667, 0.2652], ["H", 0.8333, 0.5, 0.2652], ["H", 0.0, 0.8333, 0.2652], ["H", 1.0, 0.3333, 0.2652], ["Lu", 0.3971, 0.0845, 0.7361], ["O", 0.8796, 0.8547, 0.8538], ["O", 0.5159, 0.5074, 0.9633], ["O", 0.5995, 0.5368, 0.8561], ["Lu", 0.7146, 0.2678, 0.6975], ["O", 0.9518, 0.458, 0.9002], ["O", 0.9646, 0.0795, 0.7136], ["O", 0.6434, 0.2903, 0.9623], ["O", 0.3458, 0.2546, 0.9587], ["O", 0.4107, 0.4191, 0.9195], ["Lu", 0.5209, 0.6732, 0.9323], ["B", 0.4166, 0.1109, 0.6688], ["O", 0.2847, 0.6498, 0.9024], ["O", 0.3737, 0.7104, 0.9574], ["Lu", 0.0966, 0.6582, 0.8828], ["O", 0.8655, 0.1665, 0.9606], ["B", 0.9753, 0.2133, 0.7154], ["O", 0.0079, 0.498, 0.6592], ["B", 0.1315, 0.8484, 0.6837], ["O", 0.9715, 0.9558, 0.9644], ["O", 0.4365, 0.289, 0.7568], ["O", 0.7046, 0.5195, 0.8997], ["O", 0.0757, 0.7628, 0.8419], ["B", 0.2972, 0.2374, 0.7552], ["O", 0.389, 0.8476, 0.8062], ["B", 0.0774, 0.9536, 0.9482], ["O", 0.4119, 0.6256, 0.7799], ["O", 0.6943, 0.638, 0.698], ["O", 0.1791, 0.1448, 0.8706], ["O", 0.931, 0.7185, 0.8992], ["Lu", 0.4009, 0.849, 0.6914], ["O", 0.1914, 0.3451, 0.6571], ["B", 0.5121, 0.9612, 0.8157], ["O", 0.8707, 0.8198, 0.7444], ["Lu", 0.2051, 0.2499, 0.9105], ["Lu", 0.6818, 0.0452, 0.7452], ["O", 0.2063, 0.2309, 0.7763], ["O", 0.0066, 0.7968, 0.6994], ["O", 0.6276, 0.2141, 0.7424], ["Lu", 0.8478, 0.1794, 0.8092], ["O", 0.7897, 0.6899, 0.6529], ["O", 0.2349, 0.6648, 0.7165], ["O", 0.7879, 0.3423, 0.7982], ["B", 0.5933, 0.1661, 0.9466], ["O", 0.1087, 0.3208, 0.7115], ["O", 0.3385, 0.6823, 0.6594], ["Lu", 0.9596, 0.5493, 0.8133], ["O", 0.0699, 0.2962, 0.8257], ["O", 0.0953, 0.5305, 0.8477], ["O", 0.4533, 0.02, 0.6551], ["Lu", 0.8836, 0.5812, 0.6767], ["O", 0.5821, 0.6396, 0.8136], ["B", 0.5406, 0.6452, 0.7848], ["O", 0.5053, 0.0348, 0.9587], ["O", 0.2144, 0.4209, 0.8848], ["Lu", 0.0855, 0.9239, 0.877], ["O", 0.8841, 0.1298, 0.8977], ["Lu", 0.9892, 0.7017, 0.744], ["Lu", 0.844, 0.8679, 0.6922], ["B", 0.6572, 0.6121, 0.6696], ["O", 0.7889, 0.2397, 0.8507], ["O", 0.3819, 0.4164, 0.8257], ["O", 0.6926, 0.896, 0.6594], ["O", 0.114, 0.3148, 0.9569], ["Lu", 0.6411, 0.7577, 0.8558], ["O", 0.8687, 0.6061, 0.7796], ["Lu", 0.2228, 0.893, 0.81], ["O", 0.1152, 0.7913, 0.6563], ["O", 0.7816, 0.9633, 0.8286], ["O", 0.8419, 0.4962, 0.7196], ["O", 0.1839, 0.8676, 0.7639], ["B", 0.5307, 0.4872, 0.8248], ["O", 0.7879, 0.1497, 0.6574], ["B", 0.4269, 0.3885, 0.9477], ["Lu", 0.9923, 0.3297, 0.871], ["Lu", 0.6755, 0.0846, 0.8828], ["O", 0.1637, 0.9092, 0.9591], ["O", 0.6337, 0.1813, 0.9183], ["O", 0.4835, 0.1734, 0.6941], ["Lu", 0.3799, 0.8588, 0.9239], ["O", 0.0807, 0.0118, 0.9209], ["O", 0.2558, 0.9314, 0.697], ["B", 0.8941, 0.9394, 0.8305], ["O", 0.9625, 0.4152, 0.9613], ["B", 0.7934, 0.669, 0.901], ["O", 0.5764, 0.8772, 0.9051], ["O", 0.327, 0.1508, 0.6565], ["B", 0.9821, 0.3009, 0.9578], ["O", 0.347, 0.1044, 0.819], ["O", 0.6734, 0.8299, 0.96], ["O", 0.2355, 0.8725, 0.8964], ["B", 0.3007, 0.5659, 0.8823], ["O", 0.5927, 0.4191, 0.8097], ["Lu", 0.6846, 0.4139, 0.7659], ["O", 0.6401, 0.6643, 0.7639], ["O", 0.5819, 0.3182, 0.8687], ["B", 0.6222, 0.45, 0.8744], ["B", 0.7274, 0.7766, 0.7464], ["O", 0.2278, 0.1448, 0.731], ["O", 0.7249, 0.745, 0.9041], ["Lu", 0.5852, 0.2308, 0.8275], ["Lu", 0.1736, 0.5045, 0.6832], ["O", 0.869, 0.0952, 0.7696], ["Lu", 0.8338, 0.9729, 0.9306], ["O", 0.6335, 0.0177, 0.6945], ["O", 0.0098, 0.9948, 0.8116], ["O", 0.5315, 0.537, 0.6572], ["Lu", 0.1675, 0.1804, 0.685], ["O", 0.4511, 0.9206, 0.7379], ["O", 0.5306, 0.9999, 0.8451], ["O", 0.6109, 0.052, 0.796], ["O", 0.0086, 0.0095, 0.6598], ["O", 0.7115, 0.3862, 0.6594], ["Lu", 0.3082, 0.7312, 0.7605], ["Lu", 0.0163, 0.0415, 0.7612], ["Lu", 0.2202, 0.2067, 0.8251], ["O", 0.3982, 0.6286, 0.8602], ["O", 0.8622, 0.2259, 0.7194], ["O", 0.847, 0.6139, 0.9601], ["Lu", 0.8124, 0.4492, 0.9326], ["B", 0.7054, 0.0217, 0.6699], ["O", 0.1372, 0.5955, 0.7891], ["Lu", 0.2521, 0.5198, 0.82], ["O", 0.6851, 0.8521, 0.7307]]}, "structure_after_r2scan": {"lattice_angstrom": [[9.567, 5.524, 0.0], [-9.567, 5.524, 0.0], [0.0, 0.0, 45.441]], "sites_fractional": [["Ga", 0.0028, 0.5026, 0.6188], ["Ga", 0.1619, 0.8315, 0.6171], ["Ga", 0.0009, 0.0021, 0.6195], ["Ga", 0.1704, 0.3359, 0.617], ["Ga", 0.336, 0.6717, 0.6185], ["Ga", 0.3319, 0.1672, 0.6158], ["Ga", 0.5004, 0.5055, 0.6173], ["Ga", 0.6699, 0.8423, 0.6179], ["Ga", 0.4938, 0.0053, 0.6154], ["Ga", 0.6719, 0.3421, 0.6203], ["Ga", 0.8282, 0.6735, 0.6137], ["Ga", 0.83, 0.1677, 0.6178], ["N", 0.1676, 0.6679, 0.6035], ["N", 0.3254, 0.9983, 0.6018], ["N", 0.1659, 0.1673, 0.6033], ["N", 0.3349, 0.5051, 0.6032], ["N", 0.5022, 0.8407, 0.6042], ["N", 0.5023, 0.3368, 0.6045], ["N", 0.662, 0.6746, 0.6017], ["N", 0.8368, 0.0051, 0.6036], ["N", 0.665, 0.1726, 0.6038], ["N", 0.8369, 0.5068, 0.6039], ["N", 0.999, 0.8375, 0.6029], ["N", 0.9989, 0.3337, 0.6045], ["Ga", 0.1668, 0.6666, 0.5608], ["Ga", 0.3317, 0.9993, 0.5596], ["Ga", 0.1659, 0.1662, 0.5605], ["Ga", 0.3338, 0.501, 0.5605], ["Ga", 0.5003, 0.8337, 0.5608], ["Ga", 0.5012, 0.3341, 0.561], ["Ga", 0.6653, 0.6678, 0.5596], ["Ga", 0.8343, 0.0006, 0.5608], ["Ga", 0.6668, 0.1682, 0.5607], ["Ga", 0.8341, 0.5002, 0.5607], ["Ga", 0.0007, 0.835, 0.5603], ["Ga", 0.9998, 0.3334, 0.561], ["N", 0.0, 0.5, 0.5462], ["N", 0.1667, 0.8333, 0.5462], ["N", 0.0, 0.0, 0.5462], ["N", 0.1667, 0.3333, 0.5462], ["N", 0.3333, 0.6667, 0.5462], ["N", 0.3333, 0.1667, 0.5462], ["N", 0.5, 0.5, 0.5462], ["N", 0.6667, 0.8333, 0.5462], ["N", 0.5, 0.0, 0.5462], ["N", 0.6667, 0.3333, 0.5462], ["N", 0.8333, 0.6667, 0.5462], ["N", 0.8333, 0.1667, 0.5462], ["Ga", 0.0, 0.5, 0.5031], ["Ga", 0.1667, 0.8333, 0.5031], ["Ga", 0.0, 0.0, 0.5031], ["Ga", 0.1667, 0.3333, 0.5031], ["Ga", 0.3333, 0.6667, 0.5031], ["Ga", 0.3333, 0.1667, 0.5031], ["Ga", 0.5, 0.5, 0.5031], ["Ga", 0.6667, 0.8333, 0.5031], ["Ga", 0.5, 0.0, 0.5031], ["Ga", 0.6667, 0.3333, 0.5031], ["Ga", 0.8333, 0.6667, 0.5031], ["Ga", 0.8333, 0.1667, 0.5031], ["N", 0.1667, 0.6667, 0.4891], ["N", 0.3333, 1.0, 0.4891], ["N", 0.1667, 0.1667, 0.4891], ["N", 0.3333, 0.5, 0.4891], ["N", 0.5, 0.8333, 0.4891], ["N", 0.5, 0.3333, 0.4891], ["N", 0.6667, 0.6667, 0.4891], ["N", 0.8333, 1.0, 0.4891], ["N", 0.6667, 0.1667, 0.4891], ["N", 0.8333, 0.5, 0.4891], ["N", 0.0, 0.8333, 0.4891], ["N", 1.0, 0.3333, 0.4891], ["Ga", 0.1667, 0.6667, 0.446], ["Ga", 0.3333, 1.0, 0.446], ["Ga", 0.1667, 0.1667, 0.446], ["Ga", 0.3333, 0.5, 0.446], ["Ga", 0.5, 0.8333, 0.446], ["Ga", 0.5, 0.3333, 0.446], ["Ga", 0.6667, 0.6667, 0.446], ["Ga", 0.8333, 1.0, 0.446], ["Ga", 0.6667, 0.1667, 0.446], ["Ga", 0.8333, 0.5, 0.446], ["Ga", 0.0, 0.8333, 0.446], ["Ga", 1.0, 0.3333, 0.446], ["N", 0.0, 0.5, 0.4319], ["N", 0.1667, 0.8333, 0.4319], ["N", 0.0, 0.0, 0.4319], ["N", 0.1667, 0.3333, 0.4319], ["N", 0.3333, 0.6667, 0.4319], ["N", 0.3333, 0.1667, 0.4319], ["N", 0.5, 0.5, 0.4319], ["N", 0.6667, 0.8333, 0.4319], ["N", 0.5, 0.0, 0.4319], ["N", 0.6667, 0.3333, 0.4319], ["N", 0.8333, 0.6667, 0.4319], ["N", 0.8333, 0.1667, 0.4319], ["Ga", 0.0, 0.5, 0.3888], ["Ga", 0.1667, 0.8333, 0.3888], ["Ga", 0.0, 0.0, 0.3888], ["Ga", 0.1667, 0.3333, 0.3888], ["Ga", 0.3333, 0.6667, 0.3888], ["Ga", 0.3333, 0.1667, 0.3888], ["Ga", 0.5, 0.5, 0.3888], ["Ga", 0.6667, 0.8333, 0.3888], ["Ga", 0.5, 0.0, 0.3888], ["Ga", 0.6667, 0.3333, 0.3888], ["Ga", 0.8333, 0.6667, 0.3888], ["Ga", 0.8333, 0.1667, 0.3888], ["N", 0.1667, 0.6667, 0.3747], ["N", 0.3333, 1.0, 0.3747], ["N", 0.1667, 0.1667, 0.3747], ["N", 0.3333, 0.5, 0.3747], ["N", 0.5, 0.8333, 0.3747], ["N", 0.5, 0.3333, 0.3747], ["N", 0.6667, 0.6667, 0.3747], ["N", 0.8333, 1.0, 0.3747], ["N", 0.6667, 0.1667, 0.3747], ["N", 0.8333, 0.5, 0.3747], ["N", 0.0, 0.8333, 0.3747], ["N", 1.0, 0.3333, 0.3747], ["H", 0.3333, 1.0, 0.3523], ["H", 0.1667, 0.1667, 0.3523], ["H", 0.3333, 0.5, 0.3523], ["H", 0.5, 0.8333, 0.3523], ["H", 0.6667, 0.6667, 0.3523], ["H", 0.6667, 0.1667, 0.3523], ["H", 0.8333, 0.5, 0.3523], ["H", 0.0, 0.8333, 0.3523], ["H", 1.0, 0.3333, 0.3523], ["Ga", 0.9989, 0.4916, 0.0006], ["Ga", 0.1625, 0.839, 0.9983], ["Ga", 0.9951, 0.9906, 0.0042], ["Ga", 0.1663, 0.3285, 0.9993], ["Ga", 0.3391, 0.6714, 0.9964], ["Ga", 0.3354, 0.1717, 0.9977], ["Ga", 0.5053, 0.499, 0.0035], ["Ga", 0.6674, 0.8294, 0.9996], ["Ga", 0.4981, 0.9975, 0.0016], ["Ga", 0.6659, 0.3231, 0.9996], ["Ga", 0.8353, 0.657, 0.9978], ["Ga", 0.8339, 0.1599, 0.0019], ["N", 0.1672, 0.668, 0.0105], ["N", 0.3322, 0.0029, 0.0133], ["N", 0.1668, 0.1633, 0.0134], ["N", 0.3326, 0.499, 0.0125], ["N", 0.5015, 0.8326, 0.0142], ["N", 0.5032, 0.3289, 0.0143], ["N", 0.6726, 0.6656, 0.0143], ["N", 0.8306, 0.9947, 0.0155], ["N", 0.6681, 0.161, 0.0146], ["N", 0.8312, 0.4881, 0.0142], ["N", 0.9959, 0.8234, 0.0156], ["N", 0.0025, 0.3279, 0.0156], ["Ga", 0.1673, 0.6676, 0.0556], ["Ga", 0.3326, 0.0007, 0.0566], ["Ga", 0.1677, 0.1672, 0.0569], ["Ga", 0.3322, 0.5003, 0.0564], ["Ga", 0.5003, 0.833, 0.0569], ["Ga", 0.5005, 0.3318, 0.0573], ["Ga", 0.6692, 0.6678, 0.057], ["Ga", 0.8321, 0.9991, 0.0579], ["Ga", 0.6671, 0.1664, 0.0575], ["Ga", 0.8327, 0.4986, 0.0569], ["Ga", 0.9992, 0.8305, 0.0576], ["Ga", 0.0005, 0.3328, 0.0577], ["N", 0.0, 0.5, 0.0712], ["N", 0.1667, 0.8333, 0.0712], ["N", 0.0, 0.0, 0.0712], ["N", 0.1667, 0.3333, 0.0712], ["N", 0.3333, 0.6667, 0.0712], ["N", 0.3333, 0.1667, 0.0712], ["N", 0.5, 0.5, 0.0712], ["N", 0.6667, 0.8333, 0.0712], ["N", 0.5, 0.0, 0.0712], ["N", 0.6667, 0.3333, 0.0712], ["N", 0.8333, 0.6667, 0.0712], ["N", 0.8333, 0.1667, 0.0712], ["Ga", 0.0, 0.5, 0.1143], ["Ga", 0.1667, 0.8333, 0.1143], ["Ga", 0.0, 0.0, 0.1143], ["Ga", 0.1667, 0.3333, 0.1143], ["Ga", 0.3333, 0.6667, 0.1143], ["Ga", 0.3333, 0.1667, 0.1143], ["Ga", 0.5, 0.5, 0.1143], ["Ga", 0.6667, 0.8333, 0.1143], ["Ga", 0.5, 0.0, 0.1143], ["Ga", 0.6667, 0.3333, 0.1143], ["Ga", 0.8333, 0.6667, 0.1143], ["Ga", 0.8333, 0.1667, 0.1143], ["N", 0.1667, 0.6667, 0.1284], ["N", 0.3333, 1.0, 0.1284], ["N", 0.1667, 0.1667, 0.1284], ["N", 0.3333, 0.5, 0.1284], ["N", 0.5, 0.8333, 0.1284], ["N", 0.5, 0.3333, 0.1284], ["N", 0.6667, 0.6667, 0.1284], ["N", 0.8333, 1.0, 0.1284], ["N", 0.6667, 0.1667, 0.1284], ["N", 0.8333, 0.5, 0.1284], ["N", 0.0, 0.8333, 0.1284], ["N", 1.0, 0.3333, 0.1284], ["Ga", 0.1667, 0.6667, 0.1715], ["Ga", 0.3333, 1.0, 0.1715], ["Ga", 0.1667, 0.1667, 0.1715], ["Ga", 0.3333, 0.5, 0.1715], ["Ga", 0.5, 0.8333, 0.1715], ["Ga", 0.5, 0.3333, 0.1715], ["Ga", 0.6667, 0.6667, 0.1715], ["Ga", 0.8333, 1.0, 0.1715], ["Ga", 0.6667, 0.1667, 0.1715], ["Ga", 0.8333, 0.5, 0.1715], ["Ga", 0.0, 0.8333, 0.1715], ["Ga", 1.0, 0.3333, 0.1715], ["N", 0.0, 0.5, 0.1856], ["N", 0.1667, 0.8333, 0.1856], ["N", 0.0, 0.0, 0.1856], ["N", 0.1667, 0.3333, 0.1856], ["N", 0.3333, 0.6667, 0.1856], ["N", 0.3333, 0.1667, 0.1856], ["N", 0.5, 0.5, 0.1856], ["N", 0.6667, 0.8333, 0.1856], ["N", 0.5, 0.0, 0.1856], ["N", 0.6667, 0.3333, 0.1856], ["N", 0.8333, 0.6667, 0.1856], ["N", 0.8333, 0.1667, 0.1856], ["Ga", 0.0, 0.5, 0.2286], ["Ga", 0.1667, 0.8333, 0.2286], ["Ga", 0.0, 0.0, 0.2286], ["Ga", 0.1667, 0.3333, 0.2286], ["Ga", 0.3333, 0.6667, 0.2286], ["Ga", 0.3333, 0.1667, 0.2286], ["Ga", 0.5, 0.5, 0.2286], ["Ga", 0.6667, 0.8333, 0.2286], ["Ga", 0.5, 0.0, 0.2286], ["Ga", 0.6667, 0.3333, 0.2286], ["Ga", 0.8333, 0.6667, 0.2286], ["Ga", 0.8333, 0.1667, 0.2286], ["N", 0.1667, 0.6667, 0.2427], ["N", 0.3333, 1.0, 0.2427], ["N", 0.1667, 0.1667, 0.2427], ["N", 0.3333, 0.5, 0.2427], ["N", 0.5, 0.8333, 0.2427], ["N", 0.5, 0.3333, 0.2427], ["N", 0.6667, 0.6667, 0.2427], ["N", 0.8333, 1.0, 0.2427], ["N", 0.6667, 0.1667, 0.2427], ["N", 0.8333, 0.5, 0.2427], ["N", 0.0, 0.8333, 0.2427], ["N", 1.0, 0.3333, 0.2427], ["H", 0.3333, 1.0, 0.2652], ["H", 0.1667, 0.1667, 0.2652], ["H", 0.3333, 0.5, 0.2652], ["H", 0.5, 0.8333, 0.2652], ["H", 0.6667, 0.6667, 0.2652], ["H", 0.6667, 0.1667, 0.2652], ["H", 0.8333, 0.5, 0.2652], ["H", 0.0, 0.8333, 0.2652], ["H", 1.0, 0.3333, 0.2652], ["Lu", 0.3938, 0.0773, 0.7368], ["O", 0.8856, 0.8488, 0.8569], ["O", 0.517, 0.4969, 0.9631], ["O", 0.6151, 0.5242, 0.8577], ["Lu", 0.7127, 0.2524, 0.6984], ["O", 0.9645, 0.453, 0.8995], ["O", 0.968, 0.0671, 0.7149], ["O", 0.656, 0.2753, 0.9575], ["O", 0.3476, 0.2432, 0.9583], ["O", 0.408, 0.4082, 0.9194], ["Lu", 0.522, 0.6616, 0.9321], ["B", 0.4177, 0.1029, 0.6689], ["O", 0.2981, 0.6433, 0.9037], ["O", 0.3828, 0.7102, 0.9573], ["Lu", 0.1115, 0.6507, 0.8814], ["O", 0.8694, 0.1646, 0.9605], ["B", 0.9723, 0.1979, 0.7164], ["O", 0.0084, 0.4957, 0.66], ["B", 0.1302, 0.8369, 0.6847], ["O", 0.9718, 0.9525, 0.9648], ["O", 0.4453, 0.2872, 0.758], ["O", 0.7116, 0.5026, 0.9015], ["O", 0.0867, 0.7609, 0.8419], ["B", 0.306, 0.2386, 0.7556], ["O", 0.3985, 0.8325, 0.8046], ["B", 0.0754, 0.9448, 0.9488], ["O", 0.4015, 0.5857, 0.7831], ["O", 0.6914, 0.6249, 0.6983], ["O", 0.1897, 0.1319, 0.8713], ["O", 0.9393, 0.6998, 0.8994], ["Lu", 0.4037, 0.8393, 0.6921], ["O", 0.1971, 0.3397, 0.6566], ["B", 0.5174, 0.9469, 0.8158], ["O", 0.8625, 0.8068, 0.7446], ["Lu", 0.2011, 0.2343, 0.9102], ["Lu", 0.6799, 0.03, 0.7472], ["O", 0.2136, 0.2251, 0.7772], ["O", 0.0054, 0.7825, 0.7008], ["O", 0.6232, 0.1965, 0.7431], ["Lu", 0.8628, 0.1705, 0.8086], ["O", 0.7895, 0.6801, 0.6536], ["O", 0.2569, 0.6481, 0.7166], ["O", 0.8066, 0.3361, 0.7967], ["B", 0.5856, 0.1408, 0.9451], ["O", 0.1008, 0.3096, 0.7104], ["O", 0.3371, 0.6783, 0.6586], ["Lu", 0.962, 0.5468, 0.8117], ["O", 0.0849, 0.2878, 0.8268], ["O", 0.1086, 0.5275, 0.8444], ["O", 0.451, 0.01, 0.6551], ["Lu", 0.8751, 0.5677, 0.6794], ["O", 0.5818, 0.6225, 0.8162], ["B", 0.5384, 0.6221, 0.7874], ["O", 0.495, 0.023, 0.9612], ["O", 0.2159, 0.4111, 0.8851], ["Lu", 0.0928, 0.9116, 0.877], ["O", 0.9013, 0.1281, 0.898], ["Lu", 0.9978, 0.7037, 0.7479], ["Lu", 0.843, 0.8565, 0.6936], ["B", 0.6558, 0.6036, 0.6698], ["O", 0.7951, 0.2306, 0.85], ["O", 0.395, 0.3917, 0.8299], ["O", 0.6922, 0.8865, 0.6596], ["O", 0.1188, 0.3077, 0.9575], ["Lu", 0.6492, 0.7456, 0.8596], ["O", 0.859, 0.5986, 0.7805], ["Lu", 0.2257, 0.8753, 0.8069], ["O", 0.1154, 0.791, 0.6565], ["O", 0.7851, 0.9649, 0.8354], ["O", 0.8314, 0.4762, 0.7214], ["O", 0.1516, 0.9114, 0.7656], ["B", 0.5446, 0.4716, 0.8276], ["O", 0.7854, 0.1401, 0.6581], ["B", 0.4267, 0.3776, 0.9474], ["Lu", 0.9967, 0.3222, 0.8701], ["Lu", 0.6865, 0.0642, 0.8795], ["O", 0.1632, 0.9043, 0.9599], ["O", 0.595, 0.1115, 0.9165], ["O", 0.4828, 0.1601, 0.6946], ["Lu", 0.4023, 0.8661, 0.922], ["O", 0.0747, 0.9948, 0.9208], ["O", 0.2538, 0.9144, 0.699], ["B", 0.8976, 0.9394, 0.8348], ["O", 0.9751, 0.415, 0.9617], ["B", 0.8021, 0.6523, 0.9024], ["O", 0.5976, 0.8562, 0.9014], ["O", 0.3283, 0.144, 0.6569], ["B", 0.9883, 0.2964, 0.958], ["O", 0.3571, 0.0874, 0.8184], ["O", 0.6751, 0.8255, 0.9596], ["O", 0.2427, 0.8614, 0.8974], ["B", 0.3102, 0.5542, 0.8848], ["O", 0.6072, 0.4083, 0.8114], ["Lu", 0.6891, 0.4006, 0.7647], ["O", 0.6345, 0.6541, 0.7657], ["O", 0.5928, 0.3023, 0.8698], ["B", 0.6328, 0.4335, 0.8759], ["B", 0.7212, 0.7642, 0.7475], ["O", 0.2418, 0.1583, 0.7299], ["O", 0.7357, 0.7284, 0.9064], ["Lu", 0.5943, 0.2177, 0.8274], ["Lu", 0.1764, 0.4954, 0.6824], ["O", 0.8642, 0.0667, 0.771], ["Lu", 0.8373, 0.9573, 0.9287], ["O", 0.6313, 0.0045, 0.6953], ["O", 0.0079, 0.9958, 0.8152], ["O", 0.5304, 0.5325, 0.657], ["Lu", 0.1672, 0.1737, 0.6851], ["O", 0.4415, 0.906, 0.7406], ["O", 0.5298, 0.979, 0.8455], ["O", 0.6197, 0.0438, 0.7975], ["O", 0.0061, 0.0021, 0.6601], ["O", 0.7098, 0.3739, 0.66], ["Lu", 0.3257, 0.7065, 0.7601], ["Lu", 0.0278, 0.0257, 0.7618], ["Lu", 0.2284, 0.1838, 0.825], ["O", 0.4124, 0.6107, 0.8636], ["O", 0.8569, 0.2058, 0.7214], ["O", 0.8553, 0.615, 0.9604], ["Lu", 0.8358, 0.4557, 0.9332], ["B", 0.7038, 0.0106, 0.6705], ["O", 0.1311, 0.6551, 0.7805], ["Lu", 0.2761, 0.4959, 0.8255], ["O", 0.6737, 0.8349, 0.7313]]}, "definitions": "The barrier for holes is the channel's valence edge less the insulator's, and that for electrons is the insulator's conduction edge less the channel's. By our own rule, the glass's valence edge passes over one filled level for every 20 anions, which in oxides usually puts it 0.2 to 0.7 eV under the highest, and with nitrogen can put it further. Its conduction edge passes over up to as many empty levels that are spread over fewer than ten atoms.", "run_times": ["r²SCAN and HSE06 on the channel's crystal (4 atoms): 11 s on 16 vCPUs (Intel Xeon).", "melt, quench and vibrations of the glass with PET-MAD, 6 runs (110 atoms): 1,332 to 1,595 s each on 4 vCPUs (Intel Xeon).", "r²SCAN relaxation of the glass in the DFT code, 6 runs (110 atoms): 280 to 858 s each on 16 vCPUs (AMD EPYC, Intel Xeon).", "levels of the glass in the DFT code, once with HSE06 and twice with dielectric-dependent PBE0, 6 runs (110 atoms): 381 to 965 s each on 16 vCPUs (AMD EPYC).", "melt and quench of the insulator on the channel with PET-MAD, 10 runs (292 atoms): 625 to 1,617 s each on 16 vCPUs (AMD EPYC, Intel Xeon).", "r²SCAN relaxation of the stack in the DFT code, 10 runs (382 atoms): 405 to 1,463 s each on 16 vCPUs (AMD EPYC, Intel Xeon)."]}